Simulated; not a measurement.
{"formula": "Bi2ZnB2O7", "space_group": "Pba2", "property": "Bader charges", "method": {"name": "r²SCAN, with Bader's analysis of the density", "program": "our DFT code", "known_error": "In our tests on over 100 crystals, our DFT code's and VASP's mean charges of an element differed by 0.01 e in the median, and by about 0.3 e at most, in perchlorates, where our DFT code's match a calculation with all the electrons."}, "notes": ["Sites are numbered by element in the order of the structure's list, and are given only where an element's atoms differ by 0.05 e or more.", "A Bader charge is not an oxidation state: in a salt it's usually smaller, and in an alloy it also counts how the atoms share the space.", "Our own script averages the atoms' charges, and gives any maximum of the density on a bond between two like atoms of a non-metal or metalloid to those atoms.", "The values leave out spin–orbit coupling.", "The remaining notes are on the crystal's structure and ground state.", "With spin–orbit coupling a gap in r²SCAN is usually too narrow, so it needn't be nearer the real one than the gap without."], "caution": "The crystal's structure or ground state is in some doubt; see the notes after the results.", "structure": {"cell": {"a": 10.832, "b": 11.007, "c": 4.903}, "sites": [["Bi", "4c", 0.0155, 0.1873, 0], ["Bi", "4c", 0.1801, 0.5326, -0.0025], ["Zn", "4c", 0.241, 0.2597, 0.5087], ["B", "4c", 0.0151, 0.6271, 0.4552], ["B", "4c", 0.1158, 0.9801, 0.495], ["O", "2a", 0, 0, 0.6196], ["O", "2b", 0, 0.5, 0.3651], ["O", "4c", 0.0214, 0.6411, 0.751], ["O", "4c", 0.086, 0.298, 0.3315], ["O", "4c", 0.1306, 0.672, 0.3134], ["O", "4c", 0.1346, 0.0233, 0.2399], ["O", "4c", 0.198, 0.9157, 0.6429], ["O", "4c", 0.2, 0.175, 0.8421]], "relaxed_in": "r²SCAN", "starting_structure": "a measured one from the Crystallography Open Database"}, "values": {"mean_charges_e": {"Bi": 2.0, "Zn": 1.35, "B": 2.42, "O": -1.46}, "charges_of_unlike_sites_e": {"O1": -1.64, "O2": -1.6, "O3": -1.45, "O4": -1.41, "O5": -1.42, "O6": -1.52, "O7": -1.53, "O8": -1.25}, "mean_basin_volumes_Å3": {"Bi": 18.8, "Zn": 10.4, "B": 1.4, "O": 13.6}}, "ground_state": {"method": "r²SCAN", "program": "our DFT code", "energy_above_hull_meV_per_atom": 0, "magnetic_order": "none"}, "notes_on_the_results": {"notes": ["The remaining notes are on the crystal's structure and ground state.", "The ground state's band edges weren't searched for again with spin–orbit coupling, so its gap with that may be too wide.", "Without spin–orbit coupling, a wide gap in r²SCAN of an oxide of Bi is typically within about 10% of the measured edge of absorption."]}, "run_times": {"this_property": ["Our DFT code, r²SCAN single point with Bader charges (48 atoms, 72 k-points): 54 s on 16 vCPUs (AMD EPYC)."]}}